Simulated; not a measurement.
{"formula": "FeIr5", "space_group": "P-62m", "property": "altermagnetism and spin splitting", "method": {"name": "r²SCAN", "program": "dft", "known_error": "Its classing of a given order agreed with a second analysis for all 137 antiferromagnets in our tests, so it is as sure as the calculated order and structure."}, "notes": ["In the calculated order, spins are opposed in all of the Fe–Fe pairs at 4.36 Å and in none at 4.71 Å. The real crystal's pattern can be another.", "The values leave out spin–orbit coupling.", "The remaining notes are on the crystal's structure and ground state.", "r²SCAN puts the magnetic metals Cr, Fe and Co too low in energy beside many of their compounds, so one that has been made can seem unstable, most of all where that element is among its competing phases.", "r²SCAN can give a metal moments that are too large, or that the real one lacks, and can choose the wrong order."], "caution": "The crystal's structure or ground state is in some doubt; see the notes after the results.", "values": {"is_altermagnet": false, "largest_spin_moment_within_a_sphere_μB": 3.2}, "structure": {"cell": {"a": 4.71, "c": 4.357}, "sites": [["Fe", "1a", 0, 0, 0], ["Ir", "2c", "1/3", "2/3", 0], ["Ir", "3g", 0.3333, 0, 0.5]], "relaxed_in": "r²SCAN", "starting_structure": "a calculated one from the Alexandria database"}, "ground_state": {"method": "r²SCAN", "program": "dft", "energy_above_hull_meV_per_atom": 69, "magnetic_order": "antiferromagnetic"}, "notes_on_the_results": {"notes": ["It isn't an altermagnet, since a translation takes one spin's atoms to the other's, which makes the two spins' bands the same at every k-point. None of the orders that were searched is one.", "The remaining notes are on the crystal's structure and ground state.", "Another structure of this formula, one from Alexandria in space group Cmmm, lies 47 meV per atom below the crystal."]}}